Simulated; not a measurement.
{"fragment": "Al(CH3)Cl2", "formula": "AlCH3Cl2", "face": "Ni(111)", "about": "Part of a network of reactions for the thermal atomic layer deposition of Ni on itself. The slab was cut from the crystal at rev-vdW-DF2's lattice (a = 3.497 Å), and is 6.1 Å thick, with its lowest 50% of atoms held. It's a magnet in rev-vdW-DF2, with up to 0.7 μB on an atom, and the learned potentials that proposed its structures take no spin. In rev-vdW-DF2's tests of this slab with Cl, CO and an adatom, a finer k-mesh than the energies' moved an energy of adsorption by up to 0.01 eV (0.8%), a wider cell (where the site was the same) by 0.007 eV (0.4%), and more held layers by 0.01 eV (0.6%), where the percentages are of those energies' mean size. r²SCAN+rVV10 makes the clean slab a stronger magnet than rev-vdW-DF2 does (0.81 μB an atom against 0.65), and can stand apart on it: counted from CH₄ and H₂, it puts a C atom 0.48 eV higher, against at most 0.13 on the pure metals without spin.", "method": "Plane-wave PAW DFT. rev-vdW-DF2 made the structures and vibrations, from starts that learned potentials proposed, and r²SCAN+rVV10, optB88-vdW and RPBE are single points on those structures. optB88-vdW is close kin to rev-vdW-DF2, so their agreement shows little, and RPBE has no dispersion, so it binds large fragments too weakly. A star marks what is adsorbed. Each fragment is alone in its cell on a clean face, where a film that grows is crowded and rough. Energies are electronic, with no zero-point energy unless they say so. The slab is Ni64, with its lowest 32 atoms held, in a cell of 0.85 nm² by 25 Å, with a dipole correction. Its k-mesh is 2×2 shifted for structures and 3×3 shifted for energies, which are extrapolated from a Gaussian smearing of 0.2 eV. Each energy had a search for lower electronic states. rev-vdW-DF2's also tested for a magnet, and the other methods have spin only where it found one. Free molecules and solids were relaxed in rev-vdW-DF2 too, in cells and meshes of their own, and each method has one cutoff for them and the slab. Atoms count as bonded within 1.22 times the sum of their covalent radii plus 0.1 Å, and hollows of different stacking aren't told apart. Wavenumbers are with the slab held still, so by the reduced mass the stretch of a bond to one of its atoms is too low, by up to about half where that atom is much the lighter.", "search": "The learned potential PET-MAD relaxed 112 starts, which were made by docking it at random sites. It then tried 64 changes to the lowest. Another learned potential relaxed 144 more starts. DFT relaxed 6 of the proposed structures.", "known_errors": ["Against 9 binding energies of H, O and small molecules on Ru, Rh and Ir, derived from measurements, the mean absolute error was 0.33 eV (29% of the mean size) in rev-vdW-DF2, 0.49 (43%) in r²SCAN+rVV10, 0.33 (29%) in optB88-vdW and 0.29 (25%) in RPBE. In rev-vdW-DF2, all of them were too strong. RPBE's error is mostly that of NH₃ and two alkanes, which it binds too weakly or not at all. In rev-vdW-DF2, 7 differences between them of over 0.2 eV (0.61 on average) were 25% off, and 100% had the right sign. So rev-vdW-DF2 missed our pass mark (0.2 eV and 25%, with differences under 50% off and 85% right in sign). Trends between faces are barely tested. No measured case had a halogen, a precursor or a large ligand, or was on Mo or a compound.", "In all 26 whole reactions that were checked against tabulated enthalpies (of metal halides, carbonyls and RuO₄), all four methods put the way from the gaseous precursor to the film too far uphill, by a mean 1.6 to 1.9 eV a molecule (47% to 57% of the mean size). Their spread doesn't show this error, and how it's shared among the steps is unknown.", "A random 75 early fragments were searched again, about three times as hard and from another seed. In rev-vdW-DF2 that found a state over 0.1 eV lower (3% of a mean formation energy) in 6 of them, by at most 0.8 eV. The larger ones among them had had about 50 to 65 starts on PET-MAD, where later ones have 112."], "first_starts_that_became_something_else_on_PET-MAD": {"Al(CH3)Cl* + Cl*": 60, "Al(CH3)* + 2 Cl*": 26, "AlCl2* + CH3*": 4, "AlCl* + CH3* + Cl*": 2}, "adsorption_energy_eV": {"reaction": "Al(CH3)Cl2(g) → Al(CH3)Cl2*", "rev-vdW-DF2": -1.8, "r²SCAN+rVV10": -2.18, "optB88-vdW": -1.77, "RPBE": -0.52, "range": "1.66 eV, 106% of their mean size (0.41 eV without RPBE)", "signs": "agree"}, "formation_energy_eV": {"reaction": "Al(solid) + CH4(g) + 2 HCl(g) → Al(CH3)Cl2* + 1.5 H2(g)", "rev-vdW-DF2": -3.33, "r²SCAN+rVV10": -3.73, "optB88-vdW": -3.55, "RPBE": -1.94, "range": "1.79 eV, 57% of their mean size (0.40 eV without RPBE)", "signs": "agree"}, "desorption": {"about": "Whole, by detailed balance with an ideal gas, assuming that every collision sticks with no barrier, on 15 sites a nm². It may react sooner. The adsorbate's atoms vibrate harmonically on a rigid slab, with imaginary modes and those under 50 cm⁻¹ raised to that, which understates the entropy of what is loosely bound.", "°C": [200, 300, 400], "rev-vdW-DF2_zero_point_change_on_adsorbing_eV": 0.0, "free_energy_of_adsorption_at_10_Pa_eV": {"rev-vdW-DF2": [-0.52, -0.27, -0.02], "r²SCAN+rVV10": [-0.9, -0.65, -0.4], "optB88-vdW": [-0.49, -0.24, 0.01], "RPBE": [0.76, 1.01, 1.27]}, "log10_rate_constant_per_s": {"rev-vdW-DF2": [-1.7, 1.5, 3.7], "r²SCAN+rVV10": [-5.7, -1.9, 0.8], "optB88-vdW": [-1.3, 1.8, 3.9], "RPBE": [12.0, 12.8, 13.3], "range": [17.7, 14.7, 12.5], "range_without_RPBE": [4.4, 3.7, 3.1]}}, "in_rev-vdW-DF2": {"bonded": "Al to 3 Ni; Cl to 1 Ni; Cl to 3 Ni", "bonds_to_the_slab_Å": {"Al1–Ni(s)": [2.31, 2.49, 2.8], "Cl6–Ni(s)": [2.36], "Cl7–Ni(s)": [2.29, 2.34, 2.35]}, "own_bonds_Å": {"Al1–C2": 1.95, "C2–H3": 1.1, "C2–H4": 1.1, "C2–H5": 1.1, "Al1–Cl6": 2.26}, "bader_charge_e": 0.18, "bader_charges_e": {"Al1": 2.05, "C2": -0.71, "H3": 0.01, "H4": 0.02, "H5": 0.01, "Cl6": -0.7, "Cl7": -0.5}, "work_function_eV": {"clean": 5.33, "with_it": 5.05}, "d_band_centre_of_the_bonded_atoms_when_clean_eV": -1.46, "moment_of_the_cell_μB": {"clean": 41.45, "with_it": 40.88}, "largest_move_of_a_slab_atom_Å": 0.14, "wavenumbers_cm-1": "39 55 83 88 97 111 120 128 157 208 248 340 631 645 668 1162 1390 1397 2939 3017 3025", "poses_and_their_eV_above_it_on_the_structures_mesh": [["Al to 3 Ni; Cl to 1 Ni; Cl to 3 Ni", 0.0], ["Al to 3 Ni; Cl to 1 Ni (×2)", 0.04], ["Al to 3 Ni; Cl to 1 Ni (×2)", 0.05]], "structure_Å": "Al1 0.00 0.00 2.04; C2 -0.29 1.03 3.67; H3 -0.19 2.10 3.47; H4 0.42 0.74 4.45; H5 -1.31 0.84 4.05; Cl6 0.42 -2.18 2.49; Cl7 2.83 0.82 1.87; Ni(s) 0.28 -2.04 0.14; Ni(s) -0.99 0.13 -0.05; Ni(s) 1.50 0.14 0.06; Ni(s) 4.02 0.09 0.05; Ni(s) 2.75 2.29 0.06"}, "doubts": ["Some of these results are doubtful; see the notes after them."], "notes_on_the_results": {"doubts": ["In DFT 3 of its 6 starts didn't stay whole, and the lowest of those became Al(CH3)Cl* + Cl*, so this minimum may be a high and short-lived one, whose energy is no guide to how strongly the face binds it."]}, "run_times": ["a search for a fragment's poses with the learned potential PET-MAD (71 atoms): 1,153 s on 16 vCPUs (Intel Xeon).", "relaxations with a learned potential, and not DFT (71 atoms): 25 s on one shared H100.", "rev-vdW-DF2 relaxation of a slab, 7 runs (64 to 71 atoms): 78 to 750 s each on 16 vCPUs (AMD EPYC, Intel Xeon).", "rev-vdW-DF2 single point on a slab, with a search for lower electronic states, 4 runs (64 to 71 atoms): 123 to 237 s each on 16 vCPUs (AMD EPYC, Intel Xeon).", "r²SCAN+rVV10 single point on a slab, with a search for lower electronic states, 2 runs (64 to 71 atoms): 541 to 859 s each on 16 vCPUs (AMD EPYC).", "optB88-vdW single point on a slab, with a search for lower electronic states, 2 runs (64 to 71 atoms): 219 to 463 s each on 16 vCPUs (AMD EPYC, Intel Xeon).", "RPBE single point on a slab, with a search for lower electronic states, 2 runs (64 to 71 atoms): 187 to 190 s each on 16 vCPUs (AMD EPYC, Intel Xeon).", "rev-vdW-DF2 force constants of an adsorbate by finite differences in the DFT code, 2 runs (71 atoms): 377 to 1,351 s each on 16 vCPUs (AMD EPYC, Intel Xeon)."]}